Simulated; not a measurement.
{"film": "amorphous InGaZnO₄ (cooled at 3 K/ps)", "defect": "one added H", "series": "Added H atoms in amorphous InGaZnO₄ (cooled at 3 K/ps), from site to site", "method": "Plane-wave PAW DFT in our DFT code, at the one k-point (¼, ¼, ¼) and at the film's own fixed lattice. r²SCAN found the structures, with the middle of a smooth cutoff at 330 eV in the searches and then at 540 eV. HSE06, DD-PBE0 and HISS are single points at those structures, at 510 eV. DD-PBE0 has 1/ε∞ = 0.275 of exact exchange, by the film's calculated ε∞, and HISS is a double range-separated hybrid. An even number of electrons was relaxed without spin, and then tested for a lower magnetic state in r²SCAN, but in the hybrids only at saddles with a narrow gap. \"HSE06, relaxed\" is no single point, but has each structure converged again in HSE06. At each charge DFT relaxed starting structures about the site, and for a full shell that stayed there a learned potential proposed more. The lowest form at the site was taken, which needn't be the lowest in the cell. Where hops were searched, it then settled, step by step, into any lower minimum that it reaches with its electrons kept, either over less than 0.2 eV or, if that minimum is no hop away, by a way no higher than its lowest hop. Values are for the settled form unless they say otherwise. H was searched throughout one sphere, of radius 3.5 Å about an O, so its forms lie at different places. At +1 it's a hydroxyl. At −1 it was searched as H⁻ on metal, and separately as a hydroxyl beside two electrons that metals trap within 4.2 Å of the H, and a level takes the lower of those in each method unless it says otherwise. That second search mostly began by drawing two metals together as the O between them made way. It had no learned potential, hops or settling, so how fast its form arises is unknown, and charge 0 wasn't started from it. A formation energy has the Fermi level at the conduction edge, counts O from ½O₂ and H from ½H₂ at rest, and has Kumagai and Oba's correction for a charge's images. A level (q/q′) is the Fermi level at which those charges tie. Levels are counted from the same method's conduction edge in the perfect cell, with its atoms at rest, so a negative one is in the gap and a positive one in the band. That edge is at Γ, from a 2×2×2 mesh. Electrons that spread over more than a quarter of the atoms are the band's, and give no value. Atoms' shares and charges, lengths and harmonic wavenumbers are r²SCAN's. A free energy adds the ideal gas and three modes for each atom that comes or goes, and no other change in the film's vibrations or edges. To see whether the glass itself had relaxed, each full shell's form was undone, with any missing O put back in the best of up to 25 holes. A form one hop away wasn't, and may include such a gain. It's the end of one of the lowest few hops, and others may end lower. In, Ga and Zn count as bonded to O within 2.65, 2.35 and 2.5 Å, and to H within 2.45, 2.2 and 2.25. A bond to O is broken or made if it passes that by 0.15 Å on both sides. Coordinates are in Å from the O, the vacant site, the H or the middle of two H.", "film's_making": "The film is modelled by 8 cubic, periodic and stoichiometric cells of 168 atoms, with no surface and no hydrogen of their own. A learned potential cooled each from a melt, at 3 K/ps from 1,900 to 700 K, at no pressure. r²SCAN relaxed the cells to zero pressure, though a cube keeps a shear stress of about 1 GPa, and aged them: it put a vacancy (neutral, and +2) or a proton at each O, or a hydride beside each metal atom, relaxed, undid that and relaxed again, and kept any form that was over 0.04 eV lower with no O–O or metal–metal bond. A wider search can still find lower ones. A sputtered or ALD film isn't made so, and its structure may differ.", "known_errors": "At 34 sites r²SCAN's search was repeated with twice the effort and another seed. Of their 60 forms, 49 kept their energy within 0.05 eV. Seven came out lower, by up to 0.4 eV (about 30% of r²SCAN's gap), and four higher, by up to 0.75. Forms in five compositions were relaxed again in cells eight times as large, in r²SCAN at the lower cutoff and with no new search. Some bare vacancies then gave their electrons to the band, and fell by 0.4 to 1.5 eV (30% of r²SCAN's gap or more), so the small cell can hold forms that a film wouldn't. They were all three neutral ones whose filled level lay within 0.3 eV of the conduction edge, three of 13 from there to 0.7, and seven of nine at +1 within 0.6, but none of 13 deeper forms. With electrons kept at the defect, 39 levels moved by 0.05 eV (root mean square; 4% of that gap), and 81 formation energies by 0.06, but 20 others, in which more than five atoms move over 0.5 Å, by 0.18 (15%). At the same structures, 16 r²SCAN levels differed in VASP by 0.04 eV, and 40 formation energies by 0.07 (root mean squares; 3 and 5% of the gap). From each method's conduction edge, 29 levels lay on average 0.57 eV higher in r²SCAN than in the RPA with G₀W₀'s edge, and 0.40 higher in HSE06 (19 and 14% of G₀W₀'s gap). DD-PBE0's and HISS's differed from the RPA's by 2 and 5% of it (root mean squares), though their gaps are 17% wider. Those tests were made before the hydroxyl was searched at −1. With about twice the starts its energy stayed within 0.05 eV at 17 of 24 sites, fell at six, by up to 0.3 eV (about 25% of r²SCAN's gap), and rose at one, by 0.4. A site then also starts from the whole cell's other minima, which lowered about one in eight, by a median of 0.3 eV and up to 1.2. Others may be missed by as much. In cells eight times as large, 20 forms with two electrons trapped beside one H were relaxed again too. Five of the nine whose filled level lay over r²SCAN's conduction edge or within 0.3 eV of it gave them to the band, but none of 11 deeper ones. With their electrons kept, their levels moved by 0.05 eV (root mean square; 3% of r²SCAN's gap). With the hydroxyl, 13 r²SCAN levels differed in VASP by 0.02 eV (2% of the gap), and 11 lay on average 0.57 eV over the RPA's, HSE06's 0.36 over, DD-PBE0's 0.04 under and HISS's 0.06 over (19, 12, 1 and 2% of G₀W₀'s gap). The correction for images puts its whole charge at the H, which by a model of two point charges lowers its level by about 0.02 eV.", "lab_check": "We found no measured thermodynamic level or formation energy of this defect in an amorphous film, so those and their trends with composition are unchecked. r²SCAN and HSE06 make H a shallow donor in crystalline ZnO, In₂O₃ and β-Ga₂O₃, as H or muonium is observed to be, while DD-PBE0 and HISS put its (+1/−1) level 0.3 eV under β-Ga₂O₃'s conduction edge. In dense amorphous InGaZnO₄ each method makes the lowest H⁺ stabler than the lowest H⁻ up to the conduction edge, in all eight cells, and in HSE06 no neutral atom was stable at any of 58 sites, as measured carriers and muons imply. A hydroxyl beside two trapped electrons, which was searched after that check, is stabler than the cell's lowest H⁺ at the edge in one of them in DD-PBE0 and HISS, and in none in r²SCAN or HSE06. With no bar set, H⁻'s filled level there (at the 50 or so sites where it stood out from the valence band) was on average 27% shallower in HSE06 than a measured state that grows with H but may be OH's, and 3 to 6% deeper in HISS and DD-PBE0. Five of hydrogen's harmonic wavenumbers in crystalline ZnO and In₂O₃ were 5.3% from measured ones in r²SCAN (root mean square, with the stretches' anharmonicity taken out), which just misses our bar of 5%. HSE06's gap of amorphous InGaZnO₄ is 21% under measured ones, and DD-PBE0's and HISS's are 8 to 9% over.", "cell": {"atoms": "In24 Ga24 Zn24 O96", "side_Å": 12.8, "film's_density_g/cm³": 5.88}, "site": "cell 8, site 120, an O that was chosen at random, apart from its cell's others", "cell's_gap_eV": {"r²SCAN": 1.43, "HSE06": 2.55, "DD-PBE0": 3.5, "HISS": 3.5, "HSE06, relaxed": 2.6}, "calculated_static_permittivity_in_the_correction": 12.8, "charges": [{"charge": "+1", "starting_structures": "52, of which 19 went to another place or bonding", "hydrogen_is": "a hydroxyl", "hydrogen": [{"nearest_O_Å": 0.968, "next_O_Å": 2.64, "between_those_O_Å": 3.32, "nearest_O's_metals": "Ga at 2.03 Å (5 O), In at 2.26 Å (6 O), Zn at 2.38 Å (5 O)", "Bader_charge_e": 0.57}], "from_the_chosen_site_Å": 3.98, "film's_change": {"furthest_move": "Zn by 0.93 Å", "move_over_0.5_Å": "1 Zn", "bonds_broken": "1 Zn–O", "bonds_made": "1 Zn–O"}, "atoms_within_3.5_Å_xyz": "H 0.00 0.00 0.00; O -0.78 -0.51 -0.26; Ga -0.86 -2.23 0.81; O 1.01 2.12 -1.19; Zn -0.39 1.41 -2.22; Zn 1.63 -0.04 2.21; O 0.09 -1.46 2.38; In -2.73 0.39 0.46; Zn -0.14 -1.95 -2.04; O 2.75 -0.54 0.71; O 0.56 -2.86 -0.22; O 0.70 1.79 2.24; O -2.11 1.93 -1.08; Zn 2.34 -2.03 -0.53; O -2.04 0.97 2.31; O -0.21 -0.29 -3.22; In 0.85 3.12 0.64; O -2.58 -1.57 1.49; Ga -1.57 -0.73 3.01", "H's_wavenumbers_cm⁻¹": [3714, 791, 638], "formation_energy_eV": {"r²SCAN": -0.73, "HSE06": -0.49, "DD-PBE0": -0.1, "HISS": -0.1, "HSE06, relaxed": -0.45}, "of_which_the_images'_correction_in_r²SCAN_eV": 0.1, "to_add_for_a_free_energy_eV": {"for its H, against 0.05 bar of H₂": {"100 °C": 0.43}}}, {"charge": "0", "searched_without": "any start from the hydroxyl beside trapped electrons, which with one electron may be a form too, and the lowest", "starting_structures": "2, of which 2 gave electrons to the conduction band", "no_form": "r²SCAN found none here, and the hybrids weren't tried."}, {"charge": "−1", "searched_as": "H⁻ on metal", "starting_structures": "45, of which 7 went to another place or bonding and 3 gave electrons to the conduction band", "hydrogen_is": "H on metal", "hydrogen": [{"nearest_O_Å": 2.425, "its_metals": "In at 1.89 Å (5 O), In at 2.04 Å (5 O)", "Bader_charge_e": -0.44}], "from_the_chosen_site_Å": 2.7, "film's_change": {"furthest_move": "O by 0.58 Å", "move_over_0.5_Å": "1 O", "bonds_made": "1 Zn–O"}, "atoms_within_3.5_Å_xyz": "H 0.00 0.00 0.00; In 1.16 0.08 -1.49; In -0.52 -1.96 0.23; O -1.63 1.78 -0.21; O 1.70 -1.76 -0.43; O -2.41 -1.07 -0.22; Ga -2.55 0.50 0.77; O 1.82 0.45 1.98; Ga 2.17 -1.20 1.29; O 0.58 -1.75 2.12; O -0.46 -0.81 -2.71; O 2.27 1.86 -0.69; Zn 1.77 2.21 1.10; Zn -0.02 -0.09 3.11; O -1.93 0.04 2.48; Ga -1.00 3.29 0.60", "H's_wavenumbers_cm⁻¹": [1290, 978, 774], "highest_filled_Kohn–Sham_level_with_over_8%_on_H,_where_near_or_over_the_valence_edge_eV": {"r²SCAN": -1.25, "HSE06": -2.16, "DD-PBE0": -3.07, "HISS": -3.0, "HSE06, relaxed": -2.18}, "formation_energy_eV": {"r²SCAN": 1.13, "HSE06": 1.01, "DD-PBE0": 0.61, "HISS": 0.67, "HSE06, relaxed": 0.98}, "of_which_the_images'_correction_in_r²SCAN_eV": 0.1, "to_add_for_a_free_energy_eV": {"for its H, against 0.05 bar of H₂": {"100 °C": 0.31, "250 °C": 0.43}}}, {"charge": "−1", "searched_as": "a hydroxyl beside two trapped electrons", "starting_structures": "94, of which 15 went to another place or bonding, 41 gave electrons to the conduction band and 2 trapped their charge elsewhere in the film", "hydrogen_is": "a hydroxyl", "hydrogen": [{"nearest_O_Å": 1.002, "next_O_Å": 1.51, "between_those_O_Å": 2.48, "nearest_O's_metals": "In at 2.13 Å (6 O), Zn at 2.29 Å (5 O), In at 2.35 Å (6 O)", "Bader_charge_e": 0.63}], "trapped_electrons": {"of_the_highest_filled_level": "In with 5 O has 17% (and gains 0.61 e), Ga with 3 O has 15% (and gains 0.60 e)", "closest_of_those_metals": "In–Ga at 2.64 Å, against 3.33 in the perfect film"}, "from_the_chosen_site_Å": 3.14, "film's_change": {"furthest_move": "O by 3.25 Å", "move_over_0.5_Å": "6 O, 1 Ga and 3 Zn", "bonds_broken": "2 In–O, 1 Ga–O and 4 Zn–O", "bonds_made": "3 In–O and 3 Zn–O"}, "atoms_within_3.5_Å_xyz": "H 0.00 0.00 0.00; O 0.79 -0.60 0.16; O -1.22 0.86 0.25; Ga -2.12 -0.62 0.93; Zn 2.18 1.06 0.91; Ga -0.48 2.28 1.23; In 1.93 -0.90 -1.61; O -1.72 -2.05 -0.20; O 0.98 2.64 -0.04; In 0.17 -2.86 0.25; Zn -2.32 1.54 -1.29; O -1.51 -1.12 2.61; O 0.20 -1.78 -2.68; O 3.03 0.89 -0.80", "H's_wavenumbers_cm⁻¹": [2916, 1169, 1046], "trapped_electrons'_Kohn–Sham_level_eV": {"r²SCAN": -0.86, "HSE06": -1.58, "DD-PBE0": -2.45, "HISS": -2.23, "HSE06, relaxed": -1.66}, "formation_energy_eV": {"r²SCAN": 0.98, "HSE06": 0.84, "DD-PBE0": 0.45, "HISS": 0.56, "HSE06, relaxed": 0.81}, "of_which_the_images'_correction_in_r²SCAN_eV": 0.1, "relaxed_at_+1,_in_r²SCAN_at_the_lower_cutoff": {"over_the_form_given_at_+1_eV": 0.52, "film's_furthest_atom_from_its_first_place_Å": 3.73}}], "level_(+1/−1)_from_the_conduction_edge_eV": {"r²SCAN": 0.85, "HSE06": 0.67, "DD-PBE0": 0.27, "HISS": 0.33, "HSE06, relaxed": 0.63}, "that_level_with_each_form_at_−1_eV": {"searched as H⁻ on metal": {"r²SCAN": 0.93, "HSE06": 0.75, "DD-PBE0": 0.35, "HISS": 0.38, "HSE06, relaxed": 0.72}, "searched as a hydroxyl beside two trapped electrons": {"r²SCAN": 0.85, "HSE06": 0.67, "DD-PBE0": 0.27, "HISS": 0.33, "HSE06, relaxed": 0.63}}, "stable_charge_at_the_conduction_edge,_before_any_hop": {"r²SCAN": "+1", "HSE06": "+1", "DD-PBE0": "+1", "HISS": "+1", "HSE06, relaxed": "+1"}, "those_methods_agree_on_it": true, "notes": ["At charge +1, it settled outside the places or the bonding that were searched, and the values are for where it went.", "In the second form at −1, the film doesn't go back once the defect is undone, but in r²SCAN stays 1.58 eV over where it began."], "note_on_the_runs": "A run of rough relaxations has up to four, with the time of all and the steps of the longest.", "run_times": ["rough r²SCAN relaxations of a search, in our DFT code, 33 runs (168 to 169 atoms): 68 to 684 s each on 8 vCPUs (AMD EPYC, Intel Xeon).", "relaxations with a learned potential, and not DFT, 2 runs (169 atoms): 7 to 11 s each on one shared H100.", "r²SCAN relaxation and single point, in our DFT code, 5 runs (168 to 169 atoms): 193 to 959 s each on 8 vCPUs (AMD EPYC, Intel Xeon).", "single points in HSE06, DD-PBE0, HISS, with the search for lower states, in our DFT code, 3 runs (168 to 169 atoms): 37 to 44 s each on one H200.", "HSE06 relaxation and single point, in our DFT code, 3 runs (168 to 169 atoms): 24 to 29 s each on one H200.", "r²SCAN force constants by finite differences, in our DFT code, 3 runs (169 atoms): 247 to 509 s each on 8 vCPUs (AMD EPYC).", "the molecule H₂ in each method, in our DFT code (2 atoms): 149 s on 8 vCPUs (AMD EPYC).", "rough r²SCAN relaxations of a search, in our DFT code, 26 runs (168 to 169 atoms): 189 to 1,654 s each on 4 vCPUs (AMD EPYC, Intel Xeon).", "single points in HSE06, DD-PBE0, HISS, with the search for lower states, in our DFT code (169 atoms): 40 s on one H100.", "HSE06 relaxation and single point, in our DFT code (169 atoms): 25 s on one H100.", "single points in r²SCAN, HSE06, DD-PBE0, HISS, with the search for lower states, in our DFT code (168 atoms): 112 s on one H200.", "single points in HSE06, with the search for lower states, in our DFT code (168 atoms): 37 s on one H200."]}